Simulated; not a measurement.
{"material": "amorphous SiO₂/largely crystalline HfO₂ with an oxide layer of 75% Ba and 25% Pb", "family": "dipole layers between amorphous silica and largely crystalline hafnia", "design": {"dopant": "Pb", "codopant": "Ba", "share": 75}, "added_cations_1e14_per_cm2": {"Ba": 5.44, "Pb": 1.81}, "method": "Learned potentials made this structure. NEP89 quenched the two films, and PET-MAD relaxed them, and then, with every mass set to 25 u, melted the middle of the stack at 5000 K, held it at 3200 K for 4.5 ps, cooled it to 1400 K in 9 ps and then to 100 K, and relaxed it. r²SCAN at 500 eV (PAW, Γ point, dipole correction) then relaxed it for up to 12 steps, towards 0.12 eV/Å. Atoms tagged 0 stayed where the potentials put them, and those tagged 2 moved as one body. The undoped stacks' and crystalline oxides' values were calculated beforehand in the DFT code, with the same PAW files. A threshold shift is the vacuum step of a blank, which is the same stack with a layer of HfO₂, less this stack's.", "check_against_measurements": "This method missed its check: for six elements, differences between mean shifts were 0.32 V off, where 0.25 was allowed and predicting no change gives 0.44. That supports a large change's direction, and not its size. The other quantities are unchecked. No measured shift was compared for Ba. No measured shift was compared for Pb.", "limits": "There is no silicon channel, gate metal or fixed charge, and the layer was put at the interface by hand. The potentials have no explicit long-range electrostatics. PET-MAD's energies favour large dipoles more than r²SCAN's do, so it probably exaggerates differences between layers. The slab's free faces can set its gap. The melt's height is fixed by an assumed volume for each oxide, which the added thickness mostly repeats.", "note": "This is one small glass. Its step scatters from glass to glass by 0.6 to 1.2 V, depending on the layer, so only the mean of many is a prediction. A state's shares are as the DFT code divides it among the atoms, and another division would give other shares.", "zero_of_the_shifts": "The blank only adds HfO₂ to HfO₂, which should shift nothing, yet its vacuum step lies 0.26 ± 0.05 V from that of the stack with no layer, for an unknown cause. So the zero of these shifts is unsure by about that much, and those from the blank were mostly more negative than the measured ones.", "threshold_shift_of_all_cells_V": {"mean": -1.368, "standard_error": 0.085, "cells": 128, "mean_from_the_stack_with_no_layer": -1.103}, "r2SCAN": {"vacuum_step_hafnia_less_silica_eV": -0.207, "slab_gap_eV": 3.555, "highest_filled_state_shares": {"O": 0.92, "Si": 0.0, "Hf": 0.04, "Ba": 0.01, "Pb": 0.04}, "lowest_empty_state_shares": {"O": 0.51, "Si": 0.03, "Hf": 0.04, "Ba": 0.28, "Pb": 0.13}, "threshold_shift_V": -1.792, "largest_force_left_eV_per_angstrom": 0.071, "dopants": {"Ba": {"effective_coordination_number": 5.03, "oxygen_bond_angstrom": 2.655, "share_of_its_oxygens_on_Si": 0.38, "share_of_its_oxygens_on_Hf": 0.58}, "Pb": {"effective_coordination_number": 3.36, "oxygen_bond_angstrom": 2.296, "share_of_its_oxygens_on_Si": 0.0, "share_of_its_oxygens_on_Hf": 0.86}}, "Si_O_Si_bridges": 46, "oxygens_on_one_Si": 4, "O_O_bonds": 0}, "HSE06_on_that_structure": {"vacuum_step_hafnia_less_silica_eV": -0.21, "slab_gap_eV": 4.22}, "structure_from_the_learned_potentials": {"cell_angstrom": [10.5, 10.5, 30.0], "elements": "O O O O Si O O Si O O O Si O O Si O O Si O O O O O O O O O O Si O Si O Si O O Si O Si O O O O Si O Si O O Si O O Si Si Si O O Si O O O O O Si Si O Si Si O Si Si Si O O O O O O O O O O O Hf Hf O Hf Hf O O O O O O O O O O O O O Hf O Hf O Hf O O O Hf O O O O Hf O O O O O Hf O Hf O Hf Hf Hf Hf Hf Hf Hf Hf O O O Hf Hf O O Hf O O O Hf O Hf Ba O O Ba Ba O Ba O Ba Pb O O O Pb O Ba", "tags": "1011110101001111001100110100100110001000100101010101011100000001010010011121111122212121112221212222221212111222111122121121111121221222222211121111111111111111", "positions_angstrom": [[1.216, 1.73, 10.222], [8.316, 8.392, 5.587], [5.278, 4.137, 11.536], [2.606, 8.536, 11.546], [1.794, 2.335, 11.627], [9.193, 4.847, 12.453], [6.318, 6.711, 5.408], [4.201, 3.582, 10.431], [1.421, 1.264, 5.662], [6.579, 0.882, 10.559], [6.534, 1.057, 6.087], [5.37, 5.598, 6.1], [4.614, 9.711, 10.459], [4.282, 4.812, 9.419], [8.919, 9.021, 11.592], [0.459, 3.076, 12.285], [9.181, 1.003, 5.728], [1.27, 0.757, 8.959], [8.103, 10.177, 12.372], [8.452, 2.257, 11.985], [0.269, 9.429, 5.863], [5.67, 9.144, 5.895], [8.765, 7.585, 12.376], [3.488, 7.482, 9.276], [2.613, 5.385, 7.703], [6.851, 5.903, 12.396], [7.86, 4.992, 8.264], [8.038, 2.604, 7.445], [5.254, 5.722, 12.184], [3.978, 0.631, 5.863], [2.709, 4.539, 6.319], [8.699, 6.063, 10.247], [3.945, 8.248, 10.653], [3.137, 3.019, 6.616], [5.168, 0.045, 8.16], [8.206, 8.943, 8.487], [1.338, 9.711, 9.516], [0.126, 0.5, 6.246], [1.202, 4.577, 5.727], [2.591, 0.856, 8.032], [2.596, 1.542, 12.702], [9.595, 8.329, 7.909], [6.825, 8.054, 6.17], [4.2, 5.556, 13.358], [2.78, 1.459, 6.531], [4.446, 2.048, 9.904], [8.992, 4.563, 5.925], [8.34, 6.12, 11.817], [10.44, 6.802, 5.934], [6.418, 1.435, 13.315], [10.389, 5.257, 6.407], [1.128, 8.65, 10.728], [3.793, 6.082, 8.544], [10.488, 9.404, 11.662], [9.578, 3.672, 10.057], [7.286, 1.064, 12.035], [3.939, 5.173, 5.431], [8.042, 10.459, 7.922], [7.034, 8.044, 7.798], [0.086, 0.824, 7.858], [4.993, 6.322, 7.501], [9.786, 8.22, 6.293], [7.77, 4.099, 6.915], [8.272, 8.925, 10.097], [9.235, 4.966, 9.134], [5.196, 0.559, 9.73], [6.305, 4.276, 6.256], [5.329, 0.082, 6.537], [9.504, 3.423, 11.651], [7.97, 1.132, 6.81], [10.423, 5.112, 8.042], [0.751, 7.12, 10.598], [4.634, 3.562, 20.952], [7.201, 7.089, 20.685], [5.764, 7.064, 24.538], [9.901, 3.532, 20.901], [4.626, 1.744, 18.982], [7.165, 3.56, 20.678], [4.651, 0.043, 20.989], [4.705, 9.292, 18.746], [8.526, 1.813, 22.775], [1.806, 8.81, 24.164], [4.393, 0.061, 23.065], [5.813, 2.929, 16.076], [9.64, 3.563, 23.064], [5.98, 5.354, 20.481], [5.805, 5.308, 22.582], [7.359, 5.356, 18.906], [9.872, 0.135, 20.876], [4.711, 7.013, 20.78], [8.206, 7.059, 24.59], [2.954, 0.06, 24.588], [3.278, 5.311, 22.776], [9.931, 5.3, 18.979], [0.513, 7.063, 24.536], [1.955, 9.278, 18.67], [5.764, 3.56, 24.539], [0.556, 8.809, 22.579], [2.954, 3.56, 24.592], [1.806, 5.31, 24.164], [8.205, 0.06, 24.588], [7.058, 8.81, 24.165], [9.075, 7.01, 17.075], [1.807, 1.808, 24.164], [1.942, 3.554, 20.84], [0.555, 5.311, 22.578], [9.867, 1.844, 18.931], [0.814, 8.79, 20.443], [1.861, 7.071, 20.313], [3.277, 1.812, 22.775], [8.528, 8.81, 22.775], [8.526, 5.312, 22.774], [8.648, 7.067, 19.235], [7.127, 10.48, 20.465], [8.517, 0.15, 17.003], [9.902, 7.055, 20.912], [8.205, 3.562, 24.592], [5.804, 1.802, 22.582], [6.344, 4.487, 17.211], [0.554, 1.802, 22.58], [3.302, 3.44, 19.361], [7.256, 8.585, 18.604], [7.057, 1.809, 24.166], [5.942, 8.748, 20.348], [3.269, 0.11, 19.46], [0.881, 5.332, 20.432], [0.707, 1.81, 20.498], [8.622, 3.531, 19.217], [4.392, 3.562, 23.068], [6.051, 1.803, 20.483], [2.954, 7.06, 24.589], [5.805, 8.808, 22.581], [1.903, 0.048, 20.914], [9.643, 0.062, 23.063], [7.057, 5.31, 24.166], [3.277, 8.811, 22.775], [0.514, 3.562, 24.534], [4.392, 7.062, 23.065], [5.764, 0.062, 24.537], [0.513, 0.061, 24.536], [9.822, 8.85, 19.028], [8.645, 0.135, 19.072], [2.054, 4.853, 18.643], [9.643, 7.061, 23.063], [4.421, 2.9, 13.882], [2.133, 1.781, 18.94], [7.311, 1.863, 18.834], [1.676, 6.04, 12.626], [5.885, 0.498, 17.076], [6.022, 6.158, 16.328], [3.414, 7.03, 18.074], [2.719, 3.65, 11.14], [0.345, 9.061, 16.688], [0.279, 5.287, 16.757], [1.52, 6.961, 16.238], [8.27, 3.787, 17.134], [4.889, 4.71, 18.678], [7.305, 7.904, 16.243], [4.865, 7.094, 11.345], [8.376, 2.166, 15.273]]}, "structure_after_r2SCAN": {"cell_angstrom": [10.5, 10.5, 30.0], "elements": "O O O O Si O O Si O O O Si O O Si O O Si O O O O O O O O O O Si O Si O Si O O Si O Si O O O O Si O Si O O Si O O Si Si Si O O Si O O O O O Si Si O Si Si O Si Si Si O O O O O O O O O O O Hf Hf O Hf Hf O O O O O O O O O O O O O Hf O Hf O Hf O O O Hf O O O O Hf O O O O O Hf O Hf O Hf Hf Hf Hf Hf Hf Hf Hf O O O Hf Hf O O Hf O O O Hf O Hf Ba O O Ba Ba O Ba O Ba Pb O O O Pb O Ba", "tags": "1011110101001111001100110100100110001000100101010101011100000001010010011121111122212121112221212222221212111222111122121121111121221222222211121111111111111111", "positions_angstrom": [[1.196, 1.785, 10.168], [8.316, 8.392, 5.587], [5.383, 4.151, 11.456], [2.649, 8.534, 11.542], [1.772, 2.287, 11.608], [9.185, 4.823, 12.436], [6.318, 6.711, 5.408], [4.255, 3.563, 10.427], [1.421, 1.264, 5.662], [6.69, 0.827, 10.414], [6.534, 1.057, 6.087], [5.37, 5.598, 6.1], [4.653, 9.711, 10.463], [4.23, 4.798, 9.421], [8.975, 8.996, 11.575], [0.477, 3.1, 12.245], [9.181, 1.003, 5.728], [1.27, 0.757, 8.959], [8.155, 10.161, 12.342], [8.481, 2.215, 11.95], [0.269, 9.429, 5.863], [5.67, 9.144, 5.895], [8.82, 7.571, 12.376], [3.501, 7.488, 9.267], [2.613, 5.385, 7.703], [6.877, 5.933, 12.412], [7.86, 4.992, 8.264], [8.038, 2.604, 7.445], [5.291, 5.72, 12.131], [3.978, 0.631, 5.863], [2.709, 4.539, 6.319], [8.703, 6.066, 10.242], [3.981, 8.241, 10.646], [3.137, 3.019, 6.616], [5.168, 0.045, 8.16], [8.206, 8.943, 8.487], [1.354, 9.73, 9.541], [0.126, 0.5, 6.246], [1.202, 4.577, 5.727], [2.591, 0.856, 8.032], [2.445, 1.361, 12.662], [9.595, 8.329, 7.909], [6.825, 8.054, 6.17], [4.182, 5.531, 13.236], [2.78, 1.459, 6.531], [4.519, 2.032, 9.907], [8.992, 4.563, 5.925], [8.364, 6.112, 11.816], [10.44, 6.802, 5.934], [6.334, 1.314, 13.108], [10.389, 5.257, 6.407], [1.169, 8.639, 10.742], [3.793, 6.082, 8.544], [10.535, 9.407, 11.692], [9.55, 3.663, 10.041], [7.317, 1.015, 11.912], [3.939, 5.173, 5.431], [8.042, 10.459, 7.922], [7.034, 8.044, 7.798], [0.086, 0.824, 7.858], [4.993, 6.322, 7.501], [9.786, 8.22, 6.293], [7.77, 4.099, 6.915], [8.31, 8.909, 10.092], [9.235, 4.966, 9.134], [5.238, 0.54, 9.715], [6.305, 4.276, 6.256], [5.329, 0.082, 6.537], [9.507, 3.414, 11.636], [7.97, 1.132, 6.81], [10.423, 5.112, 8.042], [0.748, 7.133, 10.598], [4.448, 2.947, 20.364], [7.024, 6.507, 20.138], [5.581, 6.454, 23.953], [9.737, 2.932, 20.322], [4.449, 1.136, 18.392], [6.976, 2.948, 20.117], [4.457, -0.57, 20.392], [4.518, 8.683, 18.134], [8.343, 1.203, 22.19], [1.623, 8.2, 23.579], [4.21, -0.549, 22.48], [5.594, 2.359, 15.756], [9.457, 2.953, 22.48], [5.788, 4.766, 19.93], [5.621, 4.698, 21.997], [7.204, 4.759, 18.402], [9.69, -0.468, 20.283], [4.519, 6.416, 20.182], [8.023, 6.449, 24.005], [2.771, -0.549, 24.004], [3.094, 4.701, 22.192], [9.764, 4.707, 18.4], [0.33, 6.453, 23.951], [1.752, 8.671, 18.053], [5.581, 2.95, 23.955], [0.373, 8.199, 21.994], [2.771, 2.95, 24.007], [1.622, 4.7, 23.579], [8.022, -0.55, 24.003], [6.875, 8.2, 23.58], [8.896, 6.4, 16.501], [1.623, 1.199, 23.579], [1.771, 2.947, 20.248], [0.371, 4.701, 21.993], [9.702, 1.245, 18.341], [0.632, 8.186, 19.851], [1.684, 6.475, 19.702], [3.094, 1.202, 22.191], [8.345, 8.2, 22.19], [8.342, 4.702, 22.189], [8.467, 6.467, 18.684], [6.933, 9.862, 19.864], [8.374, -0.52, 16.455], [9.736, 6.447, 20.329], [8.022, 2.952, 24.007], [5.621, 1.193, 21.997], [6.213, 3.946, 16.733], [0.371, 1.192, 21.995], [3.125, 2.844, 18.773], [7.048, 7.924, 18.018], [6.874, 1.199, 23.581], [5.744, 8.137, 19.76], [3.087, -0.501, 18.854], [0.714, 4.733, 19.85], [0.549, 1.202, 19.912], [8.454, 2.927, 18.7], [4.208, 2.952, 22.483], [5.857, 1.197, 19.9], [2.771, 6.45, 24.005], [5.622, 8.199, 21.997], [1.724, -0.563, 20.31], [9.46, -0.548, 22.478], [6.874, 4.701, 23.581], [3.094, 8.201, 22.19], [0.331, 2.953, 23.949], [4.209, 6.453, 22.48], [5.581, -0.548, 23.953], [0.33, -0.549, 23.951], [9.632, 8.24, 18.445], [8.473, -0.462, 18.528], [1.874, 4.261, 18.044], [9.459, 6.452, 22.478], [4.347, 2.794, 13.696], [1.956, 1.181, 18.346], [7.158, 1.262, 18.264], [1.68, 5.991, 12.796], [5.701, -0.075, 16.462], [5.843, 5.532, 15.739], [3.205, 6.43, 17.471], [2.821, 3.532, 11.219], [0.115, 8.482, 16.067], [-0.018, 4.699, 16.164], [1.281, 6.354, 15.37], [8.152, 3.262, 16.613], [4.708, 4.165, 18.139], [7.093, 7.332, 15.716], [4.951, 7.111, 11.294], [8.45, 1.536, 14.979]]}, "run_times": ["melt and quench of 2 cells with the learned potential PET-MAD, 64 runs (160 atoms): 2,989 to 5,808 s each on 4 vCPUs (AMD EPYC, Intel Xeon).", "r²SCAN relaxation, 128 runs (160 atoms): 133 to 1,210 s each on 16 vCPUs (AMD EPYC, Intel Xeon).", "HSE06 single point, 4 runs (160 atoms): 426 to 1,100 s each on 16 vCPUs (AMD EPYC, Intel Xeon)."]}